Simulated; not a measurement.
{"property": "binding energies and charge levels of a defect pair", "host": "wurtzite AlN", "formula": "AlN", "space_group": "P6_3mc", "defect": "C on a site of N next to Hf on a site of Al", "symbol": "C_N–Hf_Al", "method": "The defects' values and the gaps are calculated by DFT, and not measured. The main ones are the hybrid HSE06's, with PBE0's and r²SCAN's beside them where those were obtained. The program is the DFT code, a plane-wave PAW code, at 420 eV, with one mean-value k-point in each supercell. In every functional the cell is held at r²SCAN's lattice, and the host's sites and the distances between them are r²SCAN's. At each charge r²SCAN relaxed many starts in the small cell (sites, bonds made or broken, spins and random moves), and the best of those in the main cell. HSE06 then relaxed the best few at the charges that might be stable, with further starts where a carrier might settle on one atom. PBE0, whose gap is wider, relaxed HSE06's lowest states again. Charged cells have Kumagai and Oba's correction (Phys. Rev. B 89, 195205), by our own code, with the static permittivity. Band edges are the perfect crystal's in the same functional, a hybrid's from a coarse mesh plus r²SCAN's change to a fine one, and they aren't shifted to the measured gap. As a check of the size, r²SCAN's lowest structures were relaxed again in the large cell. There is no spin–orbit coupling, dispersion term or vibrational energy. Each run's spin is collinear and fixed. Open shells with no net spin were tried only on dangling bonds in a covalent crystal, or where some moments had turned over by themselves. Holes on separate anions were mostly tried only with parallel spins, so their net spin is undecided.", "known_error": "Against 60 measured levels of pairs, most of them in Si and none a deep one in an oxide, this method's HSE06 missed by 0.09 eV on average and by at most 0.42, so close levels or spins may be in the wrong order, and 14 of the 60 came out metastable or at or beyond a band's edge. Against 18 measured binding energies HSE06 missed by 0.21 eV on average and by at most 0.74, nearly always binding too strongly. Other functionals' values weren't checked against measurements. Levels in wide-gap oxides and nitrides are probably less sure, since they move with the share of exact exchange. The large cell moved about 95% of r²SCAN's levels and bindings by 0.09 eV or less, though it tends to move a layered host's further. Searching 61 defects again, with three times the random moves, found a lower state in HSE06 for 5 of them, by 0.2 to 0.5 eV, and at 7 of 183 stable charges.", "definitions": "The two parts are nearest neighbours of their kinds of site, and an interstitial lies beside its partner or on an atom beside it. A binding energy is the separate parts' energy less the pair's, so it's positive where they attract. At a fixed charge the parts share it in the cheapest way that their counted states allow, which may leave a hole (h⁺) or an electron (e⁻) to the crystal. At a given Fermi level each has its own stable charge, and electrons come and go at that level. A neutral defect is the lowest of its neutral state and its charged ones with their carriers given to the crystal, at the band's edge or self-trapped. Each charge has the lowest sites, shape and spin that were found for it, so a level may join states on unlike sites. Levels are thermodynamic. Stable charges, structures and unlabelled values are HSE06's. A level at or just beyond an edge is of a localised state, and may lie inside the real gap, above all where HSE06's is too narrow. Another functional's values are for the same charges, from its own valence band, and may lie outside its own gap. They're left out where no such state was obtained in it, or its lowest isn't counted. A state isn't counted if a carrier has over 30% of its weight spread on the far half of the atoms, so shallow, hydrogen-like levels are missing, and such a donor or acceptor shows as charged across the gap. Nor is one in which the host breaks down at an extreme charge, by joining its anions with more holes than the parts bring or by further atoms leaving their sites, though most that have a milder charge's shape do count, as do most pairs with v_O at +2. Such states weren't searched in full. A state's energy is its cell's less the perfect cell's, with its electrons exchanged at the valence band's top and no reservoir for its atoms. Its nearest atoms are in Å from its middle. An atom's moment is the spin in its share of the cell, which can be a neighbour's dangling bond's. A small v is a vacancy.", "notes_with_values_in_HSE06_unless_they_name_another_method": ["Some of these results are doubtful; see the notes after them."], "band_gap_eV": {"HSE06": 5.6, "PBE0": 6.32, "r2SCAN": 4.88}, "binding_energies": {"at_fixed_charge": [{"reaction": "C_N(+1) + Hf_Al(+1) + h⁺ → C_N–Hf_Al(+3)", "binding_eV": {"HSE06": -0.33}}, {"reaction": "C_N(0) + Hf_Al(+1) → C_N–Hf_Al(+1)", "binding_eV": {"HSE06": 0.32, "PBE0": 0.32, "r2SCAN": 0.33, "r2SCAN_in_the_large_cell": 0.33}}, {"reaction": "C_N(-1) + Hf_Al(+1) → C_N–Hf_Al(0)", "binding_eV": {"HSE06": 0.96, "PBE0": 0.96, "r2SCAN": 0.98, "r2SCAN_in_the_large_cell": 0.97}}, {"reaction": "C_N(-1) + Hf_Al(0) → C_N–Hf_Al(-1)", "binding_eV": {"HSE06": 0.31, "PBE0": 0.31, "r2SCAN": 0.33, "r2SCAN_in_the_large_cell": 0.32}}], "by_fermi_level_in_HSE06": [{"fermi_level": "the valence band's top", "reaction": "C_N(+5) + Hf_Al(+1) + 3 e⁻ → C_N–Hf_Al(+3)", "binding_eV": {"HSE06": -1.24}}, {"fermi_level": "mid-gap", "reaction": "C_N(-1) + Hf_Al(+1) → C_N–Hf_Al(0)", "binding_eV": {"HSE06": 0.96}}, {"fermi_level": "the conduction band's bottom", "reaction": "C_N(-1) + Hf_Al(-1) → C_N–Hf_Al(-1) + e⁻", "binding_eV": {"HSE06": 0.16}}], "between_neutral_defects_in_HSE06": {"binding_eV": {"HSE06": 4.21}, "with_their_carriers_in_the_crystal": []}, "further_apart_in_r2SCAN": {"charge": 0, "about": "Some pairings beyond nearest neighbours, on the nearest pair's kinds of site, each relaxed once at its spin, with no search. A negative energy means that it's bound more strongly.", "pairings": [{"sites_apart_Å": 3.08, "energy_above_the_nearest_pair_eV": {"r2SCAN": -0.22}}, {"sites_apart_Å": 3.64, "energy_above_the_nearest_pair_eV": {"r2SCAN": 0.38}}, {"sites_apart_Å": 3.64, "energy_above_the_nearest_pair_eV": {"r2SCAN": 0.45}}, {"sites_apart_Å": 4.37, "energy_above_the_nearest_pair_eV": {"r2SCAN": 0.55}}, {"sites_apart_Å": 4.37, "energy_above_the_nearest_pair_eV": {"r2SCAN": 0.56}}]}}, "stable_charges_in_HSE06": [3, 1, 0, -1], "charge_transition_levels": [{"transition": "(+3/+1)", "above_valence_band_eV": {"HSE06": 0.03, "PBE0": 0.4, "r2SCAN": -0.64, "r2SCAN_in_the_large_cell": -0.62}, "below_conduction_band_in_HSE06_eV": 5.57}, {"transition": "(+1/0)", "above_valence_band_eV": {"HSE06": 1.04, "PBE0": 1.42, "r2SCAN": 0.57, "r2SCAN_in_the_large_cell": 0.58}, "below_conduction_band_in_HSE06_eV": 4.55}, {"transition": "(0/-1)", "above_valence_band_eV": {"HSE06": 5.59, "PBE0": 5.97, "r2SCAN": 4.98, "r2SCAN_in_the_large_cell": 4.98}, "below_conduction_band_in_HSE06_eV": 0.01}], "levels_of_metastable_charges_between": [{"transition": "(+3/+2)", "above_valence_band_eV": {"HSE06": 0.23, "r2SCAN": -0.69}, "below_conduction_band_in_HSE06_eV": 5.37}], "parts_alone": {"C_N": {"stable_charges_in_HSE06": [5, 4, 1, 0, -1], "charge_transition_levels": [{"transition": "(+5/+4)", "above_valence_band_eV": {"HSE06": 0.11, "PBE0": 0.48, "r2SCAN": -0.63, "r2SCAN_in_the_large_cell": -0.66}, "below_conduction_band_in_HSE06_eV": 5.49}, {"transition": "(+4/+1)", "above_valence_band_eV": {"HSE06": 0.26, "PBE0": 0.64, "r2SCAN": -0.43, "r2SCAN_in_the_large_cell": -0.46}, "below_conduction_band_in_HSE06_eV": 5.33}, {"transition": "(+1/0)", "above_valence_band_eV": {"HSE06": 0.71, "PBE0": 1.08, "r2SCAN": 0.24, "r2SCAN_in_the_large_cell": 0.24}, "below_conduction_band_in_HSE06_eV": 4.89}, {"transition": "(0/-1)", "above_valence_band_eV": {"HSE06": 1.69, "PBE0": 2.06, "r2SCAN": 1.22, "r2SCAN_in_the_large_cell": 1.22}, "below_conduction_band_in_HSE06_eV": 3.91}], "levels_of_metastable_charges_between": [{"transition": "(+4/+3)", "above_valence_band_eV": {"HSE06": 0.43, "PBE0": 0.81, "r2SCAN": -0.13, "r2SCAN_in_the_large_cell": -0.15}, "below_conduction_band_in_HSE06_eV": 5.16}, {"transition": "(+3/+2)", "above_valence_band_eV": {"HSE06": 0.47, "PBE0": 0.85, "r2SCAN": -0.67, "r2SCAN_in_the_large_cell": -0.75}, "below_conduction_band_in_HSE06_eV": 5.12}]}, "Hf_Al": {"stable_charges_in_HSE06": [1, 0, -1], "charge_transition_levels": [{"transition": "(+1/0)", "above_valence_band_eV": {"HSE06": 4.94, "PBE0": 5.32, "r2SCAN": 4.33, "r2SCAN_in_the_large_cell": 4.34}, "below_conduction_band_in_HSE06_eV": 0.66}, {"transition": "(0/-1)", "above_valence_band_eV": {"HSE06": 5.45, "PBE0": 5.83, "r2SCAN": 4.87, "r2SCAN_in_the_large_cell": 4.87}, "below_conduction_band_in_HSE06_eV": 0.15}]}}, "states": [{"method": "HSE06", "charge": 6, "stable_for_fermi_levels_eV": null, "net_spin_μB": 0, "structure": "One C lies between the sites, with 2 N at 1.36 Å and 1 Al at 2.01 Å. One Hf lies on a 4-fold site of Al, with 4 N at 1.98 to 2.85 Å. A 4-fold site of N is empty, 1.88 Å from the C and 1.64 Å from the Hf. Those two atoms are 2.67 Å apart. Of the host's other atoms, these have drawn together: N–Al from 3.08 to 2.13 Å, Al–N from 3.08 to 2.07 Å and Al–N from 3.08 to 2.03 Å. Of the host's other atoms, these have drawn apart: Al–N from 1.90 to 2.60 Å and Al–N from 1.90 to 3.11 Å.", "energy_eV": {"HSE06": -15047.501}, "of_which_Kumagai_Oba_correction_eV": 7.787}, {"method": "HSE06", "charge": 5, "stable_for_fermi_levels_eV": null, "net_spin_μB": 1, "structure": "One C lies between the sites, with 2 N at 1.43 to 1.53 Å, 2 Al at 1.97 to 2.25 Å and 1 Hf at 2.41 Å. One Hf lies 0.31 Å from a 4-fold site of Al, with 4 N at 1.98 to 2.87 Å and 1 C at 2.41 Å. A 4-fold site of N is empty, 1.63 Å from the C and 1.64 Å from the Hf. Those two atoms are 2.41 Å apart. Of the host's other atoms, these have drawn together: Al–N from 3.08 to 2.15 Å and Al–N from 3.08 to 2.05 Å. Of the host's other atoms, these have drawn apart: Al–N from 1.90 to 3.14 Å. Its largest moments, in μB, are 0.51 on C and 0.10 on N.", "energy_eV": {"HSE06": -15048.087}, "of_which_Kumagai_Oba_correction_eV": 5.668}, {"method": "HSE06", "charge": 4, "stable_for_fermi_levels_eV": null, "net_spin_μB": 0, "structure": "One C lies between the sites, with 1 N at 1.35 Å, 2 Al at 2.01 to 2.10 Å and 1 Hf at 2.31 Å. One Hf lies 0.30 Å from a 4-fold site of Al, with 4 N at 1.99 to 2.94 Å and 1 C at 2.31 Å. A 4-fold site of N is empty, 1.05 Å from the C and 1.63 Å from the Hf. Those two atoms are 2.31 Å apart. Of the host's other atoms, these have drawn together: Al–N from 3.08 to 2.21 Å and Al–N from 3.08 to 2.19 Å. Of the host's other atoms, these have drawn apart: Al–N from 1.90 to 3.21 Å.", "energy_eV": {"HSE06": -15048.218}, "of_which_Kumagai_Oba_correction_eV": 3.834}, {"method": "HSE06", "charge": 3, "stable_for_fermi_levels_eV": [0.0, 0.03], "net_spin_μB": 1, "structure": "One C lies 0.83 Å from a 4-fold site of N, with 1 N at 1.50 Å, 2 Al at 1.98 to 2.04 Å and 1 Hf at 2.21 Å. One Hf lies on a 4-fold site of Al, with 3 N at 2.00 to 2.07 Å and 1 C at 2.21 Å. Those two atoms are 2.21 Å apart. Of the host's other atoms, these have drawn together: Al–N from 3.08 to 2.25 Å. Of the host's other atoms, these have drawn apart: Al–N from 1.90 to 3.28 Å. Its largest moments, in μB, are 0.58 on C and 0.11 on N.", "energy_eV": {"HSE06": -15048.237}, "of_which_Kumagai_Oba_correction_eV": 2.311, "nearest_atoms": ["C -0.95 -0.29 -0.49", "Hf 0.95 0.29 0.49", "N -1.75 0.16 -1.68", "Al -2.24 0.48 0.79", "N 1.10 2.23 0.04", "N 2.72 -0.59 0.02", "Al -0.27 -0.67 -2.38", "N 1.07 0.33 2.56", "Al -0.50 -2.51 0.65", "Al -1.98 0.34 -4.95"], "next_state_found": {"method": "HSE06", "higher_by_eV": {"HSE06": 0.36}, "net_spin_μB": 1, "structure": "One C lies 0.77 Å from a 4-fold site of N, with 1 N at 1.49 Å, 3 Al at 1.95 to 2.24 Å and 1 Hf at 2.34 Å. One Hf lies 0.30 Å from a 4-fold site of Al, with 4 N at 2.01 to 2.84 Å and 1 C at 2.34 Å. Those two atoms are 2.34 Å apart. Of the host's other atoms, these have drawn apart: N–Al from 1.89 to 3.16 Å. Its largest moments, in μB, are 0.49 on C and 0.15 on N."}}, {"method": "HSE06", "charge": 2, "stable_for_fermi_levels_eV": null, "net_spin_μB": 2, "structure": "One C lies 0.33 Å from a 4-fold site of N, with 3 Al at 1.99 to 2.16 Å and 1 Hf at 2.14 Å. One Hf lies on a 4-fold site of Al, with 4 N at 2.01 to 2.89 Å and 1 C at 2.14 Å. Those two atoms are 2.14 Å apart. Its largest moments, in μB, are 1.22 on C and 0.12 on Hf.", "energy_eV": {"HSE06": -15048.007}, "of_which_Kumagai_Oba_correction_eV": 1.216}, {"method": "HSE06", "charge": 1, "stable_for_fermi_levels_eV": [0.03, 1.04], "net_spin_μB": 1, "structure": "One C lies on a 4-fold site of N, with 3 Al at 1.97 Å and 1 Hf at 2.09 Å. One Hf lies on a 4-fold site of Al, with 3 N at 2.03 Å and 1 C at 2.09 Å. Those two atoms are 2.09 Å apart. Its largest moments, in μB, are 0.64 on C and 0.13 on Hf.", "energy_eV": {"HSE06": -15048.176}, "of_which_Kumagai_Oba_correction_eV": 0.413, "nearest_atoms": ["C 0.00 0.00 1.04", "Hf 0.00 0.00 -1.04", "Al 1.67 0.96 1.47", "Al -1.67 0.97 1.47", "Al 0.00 -1.93 1.47", "N -1.67 0.97 -1.67", "N 1.67 0.96 -1.67", "N 0.00 -1.93 -1.66"], "next_state_found": {"method": "HSE06", "higher_by_eV": {"HSE06": 0.06}, "net_spin_μB": 1, "structure": "One C lies on a 4-fold site of N, with 3 Al at 1.96 to 1.99 Å and 1 Hf at 2.06 Å. One Hf lies on a 4-fold site of Al, with 4 N at 2.02 to 2.92 Å and 1 C at 2.06 Å. Those two atoms are 2.06 Å apart. Its largest moments, in μB, are 0.66 on C and 0.13 on Hf."}}, {"method": "HSE06", "charge": 0, "stable_for_fermi_levels_eV": [1.04, 5.59], "net_spin_μB": 0, "structure": "One C lies on a 4-fold site of N, with 3 Al at 1.92 Å and 1 Hf at 2.03 Å. One Hf lies on a 4-fold site of Al, with 1 C at 2.03 Å and 4 N at 2.04 to 2.92 Å. Those two atoms are 2.03 Å apart.", "energy_eV": {"HSE06": -15047.132}, "of_which_Kumagai_Oba_correction_eV": 0, "nearest_atoms": ["C 0.00 0.00 1.02", "Hf 0.00 0.00 -1.02", "Al -1.58 0.92 1.59", "Al 1.59 0.92 1.59", "Al 0.00 -1.83 1.58", "N -1.70 0.98 -1.57", "N 1.70 0.98 -1.57", "N 0.00 -1.97 -1.57"], "next_state_found": {"method": "HSE06", "higher_by_eV": {"HSE06": 0.13}, "net_spin_μB": 0, "structure": "One C lies on a 4-fold site of N, with 3 Al at 1.91 to 1.93 Å and 1 Hf at 2.01 Å. One Hf lies on a 4-fold site of Al, with 1 C at 2.01 Å and 3 N at 2.04 to 2.06 Å. Those two atoms are 2.01 Å apart."}}, {"method": "HSE06", "charge": -1, "stable_for_fermi_levels_eV": [5.59, 5.6], "net_spin_μB": 1, "structure": "One C lies on a 4-fold site of N, with 3 Al at 1.90 to 1.91 Å and 1 Hf at 2.05 Å. One Hf lies on a 4-fold site of Al, with 1 C at 2.05 Å and 3 N at 2.06 to 2.14 Å. Those two atoms are 2.05 Å apart. Its largest moments, in μB, are 0.28 on Hf.", "energy_eV": {"HSE06": -15041.545}, "of_which_Kumagai_Oba_correction_eV": -0.013, "nearest_atoms": ["C 0.06 0.03 1.02", "Hf -0.06 -0.03 -1.02", "Al 1.64 0.95 1.53", "Al -1.55 0.94 1.53", "Al 0.04 -1.81 1.53", "N -1.66 1.09 -1.69", "N 0.11 -1.98 -1.68", "N 1.72 0.99 -1.63"], "next_state_found": {"method": "HSE06", "higher_by_eV": {"HSE06": 0.14}, "net_spin_μB": 1, "structure": "One C lies on a 4-fold site of N, with 3 Al at 1.89 to 1.92 Å and 1 Hf at 2.07 Å. One Hf lies on a 4-fold site of Al, with 3 N at 2.05 to 2.09 Å and 1 C at 2.07 Å. Those two atoms are 2.07 Å apart. Its largest moments, in μB, are 0.24 on Hf."}}, {"method": "HSE06", "charge": -2, "stable_for_fermi_levels_eV": null, "net_spin_μB": 0, "structure": "One Hf lies on a 4-fold site of Al, with 1 C at 2.06 Å and 3 N at 2.08 to 2.23 Å. One C lies on a 4-fold site of N, with 3 Al at 1.89 to 1.91 Å and 1 Hf at 2.06 Å. Those two atoms are 2.06 Å apart.", "energy_eV": {"HSE06": -15035.478}, "of_which_Kumagai_Oba_correction_eV": 0.364}], "search": {"charges_tried": [-2, -1, 0, 1, 2, 3, 4, 5, 6], "r2SCAN_relaxations_in_the_small_cell": 495, "r2SCAN_relaxations_in_the_main_cell": 64, "HSE06_relaxations": 33}, "host_crystal": {"lattice": "relaxed in r²SCAN", "primitive_cell_Å": ["3.1066 0.0000 0.0000", "-1.5533 2.6904 0.0000", "0.0000 0.0000 4.9785"], "atoms_Å": ["Al 0.0000 1.7936 0.0010", "Al 1.5533 0.8968 2.4902", "N 0.0000 1.7936 1.9008", "N 1.5533 0.8968 4.3900"], "static_permittivity_in_r2SCAN_xx_yy_zz": [7.7, 7.7, 9.1], "supercells": {"small": {"atoms": 72, "nearest_image_Å": 9.6}, "main": {"atoms": 160, "nearest_image_Å": 12.4, "matrix": [[-4, 0, 0], [1, -2, 2], [2, 5, 0]], "k_point": [0.188, 0.145, 0.25]}, "large": {"atoms": 320, "nearest_image_Å": 15.9}}}, "notes_on_the_results": {"notes_with_values_in_HSE06_unless_they_name_another_method": ["C_N(+5) has a charge correction of 4.5 eV, so its energy is less sure.", "C_N(+5) fits a point charge poorly, so its correction may be off by 0.3 eV, by a rough estimate.", "C_N(+4) has a charge correction of 2.9 eV, so its energy is less sure.", "C_N(+4) fits a point charge poorly, so its correction may be off by 0.2 eV, by a rough estimate.", "Hf_Al(-1) has another spin within 0.1 eV, so its spin is undecided."]}, "run_times": ["search of many r²SCAN relaxations, four at a time, in the small cell, 13 runs (72 atoms): 371 to 1,132 s each on 16 vCPUs (AMD EPYC).", "r²SCAN relaxation, in the main cell, 71 runs: 23 to 189 s each on 8 vCPUs (AMD EPYC, Intel Xeon).", "HSE06 band edges, in the primitive cell (4 atoms): 8 s on 32 vCPUs (AMD EPYC).", "r²SCAN band edges, in the primitive cell, 2 runs (4 atoms): 6 to 10 s each on 32 vCPUs (AMD EPYC).", "HSE06 relaxation, in the main cell, 34 runs: 5 to 12 s each on one H100.", "r²SCAN relaxation, in the large cell: 29 s on 32 vCPUs (AMD EPYC).", "r²SCAN relaxation, in the large cell, 6 runs: 5 to 8 s each on one H100.", "PBE0 relaxation, in the main cell, 7 runs: 4 to 7 s each on one H100.", "PBE0 band edges, in the primitive cell (4 atoms): 9 s on 32 vCPUs (AMD EPYC)."]}